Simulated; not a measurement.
{"formula": "Hf3O3N2", "space_group": "Cm", "property": "point defect", "of": {"defect": "Ce on Hf's site", "site": ["Hf", "2a", 0.055, 0, 0.6908]}, "method": {"name": "HSE06 supercell at one k-point, with the atoms held where r²SCAN left them after a search in PBEsol, and corrected for its size", "program": "VASP 6.6.1, with our DFT code for the band gap and the permittivities, and pydefect 0.10.1 for the correction", "known_error": "Levels of a 4f shell weren't checked against measurement, but in r²SCAN Eu's lay 1.1 and 2.9 eV nearer the valence band, in two crystals, than an empirical model of spectra puts them."}, "notes": ["An electron that might trap itself beside it wasn't sought.", "The remaining notes are on the crystal's structure and ground state.", "The gap in r²SCAN is typically 20 to 30% too narrow, by our tests."], "caution": "Some of these results are doubtful; see the notes after them.", "structure": {"cell": {"a": 10.568, "b": 3.988, "c": 10.609, "beta": 90.64}, "sites": [["Hf", "2a", 0, 0, 0], ["Hf", "2a", 0.0063, 0, 0.3844], ["Hf", "2a", 0.055, 0, 0.6908], ["Hf", "2a", 0.6798, 0, 0.1912], ["Hf", "2a", 0.7188, 0, 0.4992], ["Hf", "2a", 0.7263, 0, 0.8844], ["O", "2a", 0.1095, 0, 0.1823], ["O", "2a", 0.5532, 0, 0.0202], ["O", "2a", 0.6149, 0, 0.6883], ["O", "2a", 0.8179, 0, 0.3276], ["O", "2a", 0.9054, 0, 0.8198], ["O", "2a", 0.9073, 0, 0.5551], ["N", "2a", 0.1588, 0, 0.8652], ["N", "2a", 0.1623, 0, 0.5205], ["N", "2a", 0.5637, 0, 0.3606], ["N", "2a", 0.8168, 0, 0.0552]], "relaxed_in": "r²SCAN", "starting_structure": "a calculated one from the Alexandria database"}, "values": {"stable_charges": null, "transition_levels": null}, "ground_state": {"method": "r²SCAN", "program": "our DFT code", "energy_above_hull_meV_per_atom": 58, "magnetic_order": "none"}, "notes_on_the_results": {"notes": ["Charges from +2 to −4 were calculated, in a supercell of 80 atoms whose images lie 10.6 Å apart. There, at one mean-value k-point, away from Γ, VASP relaxed 30 defect structures with PBEsol, and then, with r²SCAN, the best at each charge that the defect held. A relaxation stops, often at its first step in the second functional, once it is predicted to gain under 4 meV more in the first or 8 meV in the second, and that gain is counted. One that runs out of steps may have up to 50 meV left. The size correction (after Kumagai and Oba) uses a static permittivity of 13 to 22 by axis. Of three sites it is on the one that is lowest at a charge of 0, by 0.11 and 0.12 eV in PBEsol. Its other charges were started only there, and on another site its levels may differ. Of the six sites that Hf has, only three were calculated.", "VASP then ran HSE06 on six of the defect's structures and on the perfect cell, with the atoms held. Those are the states that were stable in r²SCAN or might become so, with any other spin that lay lowest in PBEsol but that neither of the two could hold, and the hybrid hasn't tested any other charge. The valence-band top is the perfect cell's highest level, moved by r²SCAN's step from its k-point to the true top, and the gap of 4.5 eV is HSE06's by our DFT code. These values leave out spin–orbit coupling, which narrows the ground state's gap by 0.02 eV.", "Its levels in HSE06 aren't settled, since the study in r²SCAN, with self-interaction taken out, traps a hole on it, and the hybrid binds it less than that study does, and by under 0.6 eV if at all, on a structure from that study.", "Counting from the valence-band top, the study from r²SCAN's energies, in the same gap, has (+1/0) at 0.36 eV; (0/−1) at 3.00 eV; (−1/−3) unsettled at 4.44 eV; (−3/−4) at 4.48 eV. That study's energy at a charge of +1 isn't plain r²SCAN's, whose self-interaction tends to spread a carrier. The trapped hole's energy is taken from its orbital, as calculated in the same structure without that carrier. Not all of that study's levels are settled.", "These further numbers aren't settled. By HSE06's own states, at +1, 0, −1, −3 and −4, (+1/0) lies 0.26 eV above the valence-band top, and (0/−1) lies 1.84 eV below the conduction-band bottom.", "The remaining notes are on the crystal's structure and ground state.", "The crystal lies 58 meV per atom above another structure of this formula, one from our own calculations in space group Cmc2_1."]}, "run_times": {"this_property": ["Our DFT code, r²SCAN single point (16 atoms, 48 k-points): 26 s on 4 vCPUs (Intel Xeon).", "Our DFT code, HSE06 single point with band energies (16 atoms, 24 k-points, bands at 5 k-points): 3.0 min on 16 vCPUs (Intel Xeon).", "Our DFT code, r²SCAN single point with band energies (16 atoms, 96 k-points, bands at 4 k-points): 47 s on 4 vCPUs (Intel Xeon).", "Our DFT code, r²SCAN DFPT Γ-point phonons, permittivity and Born charges with their ground state (16 atoms, 48 k-points, further k-points of its own for the field's response): 94 s on 16 vCPUs (Intel Xeon).", "pydefect, finite-size charge corrections, 40 runs: 1 to 5 s each on 4 vCPUs, summing to 1.8 min.", "Its runs, timed or not, include those on the perfect crystal, and the semilocal search for the defect's structures."]}}